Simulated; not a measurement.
{"formula": "Na3Ir(NO2)6", "space_group": "R-3m", "property": "electronic permittivity and Born charges", "method": {"name": "HSE06 perturbation theory, with the ions held, on the structure from r²SCAN", "program": "dft", "known_error": "In our tests of HSE06 on 19 crystals without moments, the electronic permittivity was typically 2% from the measured one, and at worst 35% too low."}, "notes": ["The indices and the reflectance, at normal incidence, hold well below the gap and above the vibrations, and the polarisability is by Clausius and Mossotti's relation. A single permittivity is a mean over directions, and the single index and the reflectance follow from the mean electronic permittivity. The principal indices are listed lowest first, and the birefringence is their spread.", "Tensors have x along a and y in the plane of a and b, and a Born tensor is that of the atom at its site's listed position, with a row for each direction of the field. An element's sites are numbered in the structure's order.", "The structure's stability wasn't tested in HSE06.", "The values leave out spin–orbit coupling.", "The remaining notes are on the crystal's structure and ground state.", "In our tests on compounds of Rh, Ir, Pd, Pt or Au with oxygen or a halogen, the gap in r²SCAN was typically 30 to 50% narrower than HSE06's, which may itself be too wide."], "values": {"electronic_permittivity": 2.67, "refractive_index": 1.64, "principal_refractive_indices": [1.593, 1.593, 1.717], "birefringence": 0.124, "reflectance_below_the_gap": 0.058, "electronic_polarisability_Å3_per_formula_unit": 22.9, "electronic_permittivity_tensor": [[2.54, 0, 0], [0, 2.54, 0], [0, 0, 2.95]], "born_charges_e": [{"site": "Na1", "mean": 1.27, "tensor": [[1.43, 0, 0], [0, 1.43, 0], [0, 0, 0.94]]}, {"site": "Na2", "mean": 1.29, "tensor": [[1.18, 0, 0], [0, 1.18, 0], [0, 0, 1.5]]}, {"site": "Ir", "mean": 0.51, "tensor": [[0.72, 0, 0], [0, 0.72, 0], [0, 0, 0.1]]}, {"site": "N", "mean": 1.51, "tensor": [[1.47, -0.64, -0.36], [-0.64, 0.72, 0.21], [-0.28, 0.16, 2.33]]}, {"site": "O1", "mean": -1.09, "tensor": [[-0.77, 0.19, 0.02], [0.19, -0.56, -0.01], [-0.28, 0.16, -1.95]]}, {"site": "O2", "mean": -1.14, "tensor": [[-1.57, 0.67, 0.21], [0.67, -0.8, -0.12], [0.38, -0.22, -1.05]]}]}, "structure": {"cell": {"a": 7.945, "c": 14.698}, "sites": [["Na", "3a", 0, 0, 0], ["Na", "6c", 0, 0, 0.2327], ["Ir", "3b", 0, 0, 0.5], ["N", "18h", 0.1256, 0.8744, 0.5771], ["O", "18h", 0.1243, 0.8757, 0.6608], ["O", "18h", 0.1283, 0.8717, 0.1292]], "relaxed_in": "r²SCAN", "starting_structure": "a calculated one from the Materials Project"}, "ground_state": {"method": "r²SCAN", "program": "dft", "energy_above_hull_meV_per_atom": 72, "magnetic_order": "none"}, "run_times": {"this_property": ["HSE06 single point (22 atoms, 16 k-points): 11 s on 16 vCPUs (AMD EPYC).", "HSE06 DFPT permittivity and Born charges with their ground state (22 atoms, 16 k-points, further k-points of its own for the field's response): 60 s on 16 vCPUs (AMD EPYC).", "Together these used 19 vCPU-minutes."]}}